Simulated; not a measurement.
{"formula": "LaCuO2", "space_group": "R-3m", "property": "the optical frequencies, with the atoms that move in each", "method": {"name": "lattice dynamics at Γ, starting from the crystal as relaxed in vdW-DF3-opt2", "program": "VASP 6.6.1", "run_in": "vdW-DF3-opt2", "as_run": ["VASP calculated the vibrations at Γ from displacements in vdW-DF3-opt2, for the relaxed crystal."], "in_general": "The harmonic frequencies at the zone centre of the primitive cell are calculated in the ground state's own method and magnetic order, for a metal or an insulator. They leave out the longitudinal shift, anharmonicity and the rest of the zone, so they can't show that a crystal is stable. Against 15 or more crystals' measurements, r²SCAN's and HSE06's highest frequency was typically 2 or 3% off, more if soft. Our DFT code gives the force constants, or VASP the forces on displaced atoms, from which our own scripts take them. The scripts impose the crystal's symmetry and the acoustic sum rule, and find the modes."}, "notes": ["VASP calculated the vibrations at Γ from displacements in vdW-DF3-opt2, for the relaxed crystal."], "values": {"lowest_optical_vibration_at_Γ_in_cm⁻¹": 112, "highest_vibration_at_Γ_without_the_longitudinal_shift_in_cm⁻¹": 635}, "structure": {"cell": {"a": 3.837, "c": 16.952}, "sites": [["La", "3a", 0, 0, 0], ["Cu", "3b", 0, 0, 0.5], ["O", "6c", 0, 0, 0.3934]], "relaxed_in": "vdW-DF3-opt2", "starting_structure": "a measured one from the Crystallography Open Database"}, "notes_on_the_results": {"notes": ["Optical vibrations at Γ in cm⁻¹, each with the element that has the largest share of its kinetic energy: 112 (×2, 69% Cu), 193 (43% Cu), 281 (×2, 86% O), 300 (×2, 100% O), 604 (70% O), 635 (100% O). In a polar crystal these are the transverse frequencies.", "Each element's frequency in cm⁻¹, if one of its atoms moved in every primitive cell, all in step, with the other atoms held, as a root mean square over sites and directions: La 113, Cu 224 and O 404. That leaves out the forces between an atom and its own copies, the nearest 3.8 Å away, so an atom that moved alone could be far faster. The root mean square of all the frequencies at Γ, with the three acoustic ones as zero, is 312 cm⁻¹."]}, "run_times": {"this_calculation": ["VASP, vdW-DF3-opt2 forces in one displaced cell for Γ phonons, 6 runs (4 atoms, 196 k-points): 51 s to 1.7 min each on 16 vCPUs, summing to 6.9 min."]}}